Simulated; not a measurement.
{"series": "Selective deposition: each precursor, with no inhibitor, on two surfaces. The first is bare Cu(111), and the second is bare amorphous Al₂O₃", "what_changes": "the precursor", "about": "These values are gathered from the members' own records, and the series may have further members that aren't given here. A pair of members is compared in the methods that have both. The methods disagree on it if two put it in opposite orders, each by more than any stated margin, and it's otherwise too close to tell if one is within that margin. Signs are counted likewise. A percentage is null where the mean size is within the margin. Agreement between methods doesn't show that they're right.", "quantities": [{"quantity": "log₁₀ of the precursor's uptake on the first surface over that on the second, at 250 °C"}, {"quantity": "the precursor's binding energy on the first clean surface less that on the second, in eV, which is negative where the first binds it more strongly", "methods_and_checks": ["Plane-wave PAW DFT, on periodic slabs. Learned potentials quenched any glass and proposed the poses and paths, and r²SCAN+rVV10 refined the lowest, so it gives the structures, bond lengths and charges. The other functionals' energies are single points on those structures, with hybrids only where the slab has a gap. A lower pose or path may exist, and only a few sorts of first reaction were searched. This method's transition states missed our check against measurements: r²SCAN+rVV10 put 18 of 19, mostly of small molecules on silicon and metals, lower against the gas than experiments do, and was off by 0.38 eV on average (76% of their mean size, or 3.7 decades in a rate at 250 °C), and rev-vdW-DF2 by 0.30 eV (59%). A second check judged r²SCAN+rVV10's mean errors by pass marks that we fixed beforehand. Its measurements are mostly of small molecules, and its desorptions mostly of weakly bound ones, near 200 K. The 55 free-energy barriers to desorption from metals were 22% off, mostly too high, which passes, but is no better than guessing one value for all (rev-vdW-DF2 was 30% off, mostly too low, and misses). Without Au and Ag r²SCAN+rVV10's error is 32%, which would miss. The 31 on bare oxides and graphite were 18% off, which passes (rev-vdW-DF2 was 29% off, and misses). The 20 prefactors of desorption were 1.5 decades off, mostly too high, which only just passes, but is no better than guessing one value for all. The 16 free-energy barriers to a first reaction on metals were 26% off, mostly too low, which misses (rev-vdW-DF2 was 26% off, mostly too low, and misses). The 14 free-energy barriers to a layer's decomposition on metals were 51% off, mostly too high, which misses, and is no better than guessing one value for all (rev-vdW-DF2 was 50% off, and misses). The worst was four times too high, in a perfect layer that left its fragments no free site, and 3 more layers gave no value. The 10 chances that a precursor reacts at a collision were 4.2 decades off, too high in 8, which misses, and is no better than guessing one value for all (rev-vdW-DF2 was 4.0 decades off, too high in 8, and misses). About half of those references are our estimates from the dose that saturates a face, whereas the calculation is for its best site. The 12 chances that H₂ or CH₄ reacts at a collision with a metal were 1.6 decades off, too high in 12, which passes (rev-vdW-DF2 was 1.0 decades off, too high in 10, and passes). The 43 full layers' densities were 27% off, which misses. On metals the outcome was right for 42 of 43 molecules that react on heating, and 18 of 27 that leave whole, which misses. Another 5 of its slowest cases hadn't ended. No rate was checked for a precursor of Mo, Ru or Hf, on a native oxide, or for any precursor on a layer. These are calculated steps on ideal slabs, and no forecast of whether or where a film grows, even where the methods agree. A rule that we built on such steps called 22 of 50 published cases of selective deposition rightly (44%), where always saying “no selectivity” gets 25."], "members": [{"member": "Hf(MeCp)₂Me(OMe) [methoxo(methyl)bis(methylcyclopentadienyl)hafnium]", "note": "Its binding on bare Al₂O₃ has these doubts. The bound molecule has a bond far longer than in the gas (Hf–O, by 20%), so it's only loosely called whole.", "r²SCAN+rVV10": 1.63, "rev-vdW-DF2": 1.62, "optB88-vdW": 1.78}, {"member": "Hf(NEtMe)₄ [tetrakis(ethylmethylamido)hafnium]", "note": "Its binding on bare Al₂O₃ has these doubts. The bound molecule comes within 2.7 Å of its periodic image, so its energy includes that contact. The face has rearranged under the bound molecule, in that 1 of its Al–O bonds parted. The binding includes that, and no barrier to it was searched for.", "r²SCAN+rVV10": 2.61, "rev-vdW-DF2": 2.79, "optB88-vdW": 3.05}, {"member": "Hf(OtBu)₄ [tetrakis(tert-butoxo)hafnium]", "note": "Its binding on bare Al₂O₃ has these doubts. The bound molecule comes within 2.2 Å of its periodic image, so its energy includes that contact.", "r²SCAN+rVV10": 2.26, "rev-vdW-DF2": 2.49, "optB88-vdW": 2.71}, {"member": "HfCl₄ [hafnium tetrachloride]", "r²SCAN+rVV10": 1.84, "rev-vdW-DF2": 2.0, "optB88-vdW": 2.1}], "agreement": {"margin": 0.05, "all methods": {"on_each_member's_sign": {"agree": 4, "disagree": 0}, "on_each_pair's_order": {"agree": 6, "disagree": 0}}, "rev-vdW-DF2 against r²SCAN+rVV10": {"on_each_member's_sign": {"agree": 4, "disagree": 0}, "on_each_pair's_order": {"agree": 6, "disagree": 0}, "mean_difference": 0.14, "mean_absolute_difference_as_percent_of_the_mean_size": 7.0, "mean_absolute_difference_in_changes_between_members_as_percent_of_their_mean_size": 22.0}, "optB88-vdW against r²SCAN+rVV10": {"on_each_member's_sign": {"agree": 4, "disagree": 0}, "on_each_pair's_order": {"agree": 6, "disagree": 0}, "mean_difference": 0.325, "mean_absolute_difference_as_percent_of_the_mean_size": 15.6, "mean_absolute_difference_in_changes_between_members_as_percent_of_their_mean_size": 32.1}}}]}